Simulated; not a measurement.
{"formula": "CeRhGe", "space_group": "Pnma", "property": "Bader charges", "method": {"name": "r²SCAN, with Bader's analysis of the density", "program": "our DFT code", "known_error": "In our tests on over 100 crystals, our DFT code's and VASP's mean charges of an element differed by 0.01 e in the median, and by about 0.3 e at most, in perchlorates, where our DFT code's match a calculation with all the electrons."}, "notes": ["A Bader charge is not an oxidation state: in a salt it's usually smaller, and in an alloy it also counts how the atoms share the space.", "Our own script averages the atoms' charges, and gives any maximum of the density on a bond between two like atoms of a non-metal or metalloid to those atoms.", "Electrons between the atoms, as in an electride, count as an atom's unless the density has a maximum there.", "The remaining notes are on the crystal's structure and ground state.", "A real form can lie above another if it is made at high pressure or temperature. DFT can also misrank two forms, as r²SCAN puts rutile above anatase, and hcp Co above bcc.", "r²SCAN leaves the 4f electron of trivalent Ce at the Fermi level, which can make an insulator a metal. A partly filled 4f shell has several states in r²SCAN, and a calculation can end in one that is up to 0.1 eV per atom above the lowest.", "r²SCAN can give a metal moments that are too large, or that the real one lacks, and can choose the wrong order."], "caution": "The crystal's structure or ground state is in some doubt; see the notes after the results.", "structure": {"cell": {"a": 7.13, "b": 4.521, "c": 7.356}, "sites": [["Ce", "4c", 0.024, 0.25, 0.1977], ["Rh", "4c", 0.2922, 0.25, 0.919], ["Ge", "4c", 0.1771, 0.25, 0.5872]], "relaxed_in": "r²SCAN", "starting_structure": "a calculated one from the Materials Project"}, "values": {"mean_charges_e": {"Ce": 1.41, "Rh": -0.99, "Ge": -0.42}, "mean_basin_volumes_Å3": {"Ce": 19.8, "Rh": 20.9, "Ge": 18.7}}, "ground_state": {"method": "r²SCAN", "program": "our DFT code", "energy_above_hull_meV_per_atom": 22, "magnetic_order": "ferromagnetic", "kind_of_order_is_decided_in_this_method": false}, "notes_on_the_results": {"notes": ["The remaining notes are on the crystal's structure and ground state.", "The crystal lies 22 meV per atom above another structure of this formula, one from Alexandria in space group Pmmn.", "The magnetic order is undecided, since the lowest states are too close to rank with confidence."]}, "run_times": {"this_property": ["Our DFT code, r²SCAN single point with Bader charges (12 atoms, 384 k-points, spin-polarised): 2.5 min on 16 vCPUs (AMD EPYC)."]}}